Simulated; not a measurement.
{"fragment": "C2H2", "formula": "C2H2", "covered_by": "Si*, 14 in the cell, or 14.4 a nm²", "face": "CsCl-type RuSi(110)", "about": "Part of a network of reactions for the thermal atomic layer deposition of RuSi on itself. The slab was cut from the crystal at rev-vdW-DF2's lattice (a = 2.931 Å), and is 6.3 Å thick, with its lowest 50% of atoms held and Ru and Si outermost. In rev-vdW-DF2 it had the lowest surface energy of 8 endings of 5 low-index faces that aren't polar, each in its smallest cell, at chemical potentials midway between those of the film's equilibria with its two neighbouring solids. In rev-vdW-DF2's tests of this slab with Cl, CO and an adatom, a finer k-mesh than the energies' moved an energy of adsorption by up to 0.03 eV (1.5%), a wider cell (where the site was the same) by 0.02 eV (1.1%), and more held layers by 0.04 eV (2.2%), where the percentages are of those energies' mean size. The film is taken to be this form of the crystal, though it may grow in another, or be amorphous.", "method": "Plane-wave PAW DFT in our DFT code. rev-vdW-DF2 made the structures and vibrations, from starts that learned potentials proposed, and r²SCAN+rVV10, optB88-vdW and RPBE are single points on those structures. optB88-vdW is close kin to rev-vdW-DF2, so their agreement shows little. RPBE has no dispersion, so it binds large fragments too weakly, to the slab and to each other. A star marks what is adsorbed. Energies are electronic, with no zero-point energy unless they say so. PET-MAD ran with D3 dispersion. The slab is Ru32Si32, with its lowest 32 atoms held, in a cell of 0.97 nm² by 25 Å, with a dipole correction. Its k-mesh is 2×2 shifted for structures and 3×3 for energies, which are extrapolated from a Gaussian smearing of 0.2 eV. Each energy had a search for lower electronic states. rev-vdW-DF2's also tested for a magnet, and the other methods have spin only where it found one. In a bond or a structure the slab's atoms are marked (s) and the layer's (l), and z is from the slab's highest atom under the layer alone. Atoms count as bonded within 1.22 times the sum of their covalent radii plus 0.1 Å, and hollows of different stacking aren't told apart. Wavenumbers are with the slab held still, so by the reduced mass the stretch of a bond to one of its atoms is too low, by up to about half where that atom is much the lighter. The layer is held still too, so the stretch of a heavy atom's bond to one of its light atoms can be several times too low. The layer serves as the surface. Its atoms stay near their places in the lowest arrangement found in which all touch the slab, and none of the slab's moves by over about 1.8 Å. Each energy is taken against that layer alone. Whatever the equation names is added to the whole layer. Whether such a layer would form, or last at a process's temperature, isn't tested here.", "the_layer_alone_in_rev-vdW-DF2": {"copies_by_their_bonds": {"Si to 1 Ru and 1 Si": 10, "Si to 2 Ru and 1 Si": 4}, "contacts_of_bonding_length_between_copies": {"Si–Si": 22}}, "known_errors": ["Against 9 binding energies of H, O and small molecules on Ru, Rh and Ir, derived from measurements, the mean absolute error was 0.33 eV (29% of the mean size) in rev-vdW-DF2, 0.49 (43%) in r²SCAN+rVV10, 0.33 (29%) in optB88-vdW and 0.29 (25%) in RPBE. In rev-vdW-DF2, all of them were too strong. RPBE's error is mostly that of NH₃ and two alkanes, which it binds too weakly or not at all. In rev-vdW-DF2, 7 differences between them of over 0.2 eV (0.61 on average) were 25% off, and 100% had the right sign. So rev-vdW-DF2 missed our pass mark (0.2 eV and 25%, with differences under 50% off and 85% right in sign). Trends between faces are barely tested. No measured case had a halogen, a precursor or a large ligand, or was on Mo or a compound.", "That check is of clean faces. Among spectators only two values were checked, water's binding among O on Ru and CO's barrier to burning among O on Rh (with 0.44 of a layer, against the measured 0.5), and the mean absolute error was 0.18 eV (20% of the mean size) in rev-vdW-DF2, 0.33 (37%) in r²SCAN+rVV10, 0.18 (21%) in optB88-vdW and 0.27 (30%) in RPBE. These are too few for a pass.", "A lower arrangement may exist. A fragment that is no step's reactant has seldom had such a start.", "Of 161 random states and tops on covered faces, a search twice as long from another seed found one lower by over 0.1 eV for 29 (18%), by 1.12 eV at most, and only a higher one for 25. It found one for 1 of the 2 that had none.", "In 14 random cases with no spin in the narrower cells, VASP's r²SCAN+rVV10 gave the saddles' heights over their two ends within 0.008 eV of this program's on average (1.0% of their mean size), and 0.04 eV at worst."], "search": "The learned potential PET-MAD relaxed 40 starts, and then 16 changes to the lowest. Another learned potential relaxed the lowest again, with more starts. DFT relaxed 5 of the proposed structures.", "reaction": "C2H2(g) → C2H2*", "its_energy_eV": {"covered": {"rev-vdW-DF2": -2.44, "r²SCAN+rVV10": -2.63, "optB88-vdW": -2.47, "RPBE": -1.69, "range": "0.94 eV, 41% of their mean size (0.19 eV without RPBE)", "signs": "agree"}, "clean": {"rev-vdW-DF2": -1.87, "r²SCAN+rVV10": -2.08, "optB88-vdW": -1.77, "RPBE": -1.11}}, "rise_from_the_clean_face_eV": {"rev-vdW-DF2": -0.57, "r²SCAN+rVV10": -0.54, "optB88-vdW": -0.7, "RPBE": -0.57, "range": "0.16 eV, 27% of their mean size (0.16 eV without RPBE)", "signs": "agree"}, "in_rev-vdW-DF2": {"bonded": "C to 2 Si (×2)", "bonded_on_the_clean_face": "C to 1 Ru and 1 Si (×2)", "bonds_to_the_slab_Å": {"C1–Si(l)": [1.93, 1.94], "C3–Si(l)": [1.92, 1.95]}, "own_bonds_Å": {"C1–H2": 1.1, "C1–C3": 1.56, "C3–H4": 1.1}, "bader_charge_e": -2.41, "bader_charges_e": {"C1": -1.22, "H2": 0.04, "C3": -1.25, "H4": 0.04}, "work_function_eV": {"the_layer_alone": 4.31, "with_it": 4.06}, "wavenumbers_cm-1": "386 417 477 586 605 824 859 891 1059 1174 2929 2972", "structure_Å": "C1 0.00 0.00 3.23; H2 -0.43 -0.03 4.24; C3 1.56 0.07 3.31; H4 1.92 -0.31 4.28; Si(l) -0.92 1.44 2.30; Si(l) -0.54 -1.55 2.21; Si(l) 2.17 -0.97 1.82; Si(l) 2.81 1.31 2.47"}, "doubts": ["Some of these results are doubtful; see the notes after them."], "notes_on_the_results": {"doubts": ["C2H2* moves distant atoms of the slab or the layer by up to 1.26 Å, so its energy may include a change of the face itself.", "In rev-vdW-DF2 2 of 5 starts of C2H2* didn't stay as they were. The lowest of those moved an atom of the surface by 1.8 Å, 0.42 eV below the given state, which may be short-lived."]}, "run_times": ["a search for a fragment's layers with the learned potential PET-MAD (84 atoms): 1,604 s on 16 vCPUs (AMD EPYC).", "anneals by molecular dynamics, and relaxations with a learned potential, and not DFT (78 atoms): 102 s on one shared H100.", "relaxations with a learned potential, and not DFT, 2 runs (78 to 82 atoms): 2 to 16 s each on one shared H100.", "rev-vdW-DF2 relaxation of a slab in our DFT code, 10 runs (78 to 82 atoms): 53 to 179 s each on 16 vCPUs (AMD EPYC, Intel Xeon).", "rev-vdW-DF2 single point on a slab in our DFT code, with a search for lower electronic states, 4 runs (78 to 82 atoms): 32 to 235 s each on 16 vCPUs (AMD EPYC, Intel Xeon).", "a search for a fragment's poses with the learned potential PET-MAD (82 atoms): 431 s on 16 vCPUs (Intel Xeon).", "r²SCAN+rVV10 single point on a slab in our DFT code, with a search for lower electronic states, 2 runs (78 to 82 atoms): 114 to 121 s each on 16 vCPUs (AMD EPYC, Intel Xeon).", "optB88-vdW single point on a slab in our DFT code, with a search for lower electronic states, 2 runs (78 to 82 atoms): 37 s each on 16 vCPUs (AMD EPYC).", "RPBE single point on a slab in our DFT code, with a search for lower electronic states, 2 runs (78 to 82 atoms): 26 to 43 s each on 16 vCPUs (AMD EPYC, Intel Xeon).", "rev-vdW-DF2 force constants of an adsorbate by finite differences in our DFT code (82 atoms): 395 s on 16 vCPUs (Intel Xeon)."]}